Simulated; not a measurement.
{"step": "Ni(CH3CH(CH2)CH3)(tmeda)Cl* → Ni(tmeda)Cl* + CH3CH(CH2)CH3*", "abbreviations": {"CH3CH(CH2)CH3": "isobutyl, C4H9", "tmeda": "tetramethylethylenediamine, C6H16N2"}, "face": "Ni₂Al₃(10-11)", "about": "Part of a network of reactions for the thermal atomic layer deposition of Ni2Al3 on itself. The slab was cut from the crystal at rev-vdW-DF2's lattice (a = 4.023, c = 4.895 Å), and is 8.5 Å thick, with its lowest 56% of atoms held and Al outermost. In rev-vdW-DF2 it had the lowest surface energy of 27 endings of 9 low-index faces that aren't polar, each in its smallest cell, at chemical potentials midway between those of the film's equilibria with its two neighbouring solids. In rev-vdW-DF2's tests of this slab with Cl, CO and an adatom, a finer k-mesh than the energies' moved an energy of adsorption by up to 0.01 eV (0.9%), a wider cell (where the site was the same) by 0.01 eV (0.9%), and more held layers by 0.04 eV (2.9%), where the percentages are of those energies' mean size.", "method": "Plane-wave PAW DFT in our DFT code. rev-vdW-DF2 made the structures and vibrations, from starts that learned potentials proposed, and r²SCAN+rVV10, optB88-vdW and RPBE are single points on those structures. optB88-vdW is close kin to rev-vdW-DF2, so their agreement shows little, and RPBE has no dispersion, so it binds large fragments too weakly. A star marks what is adsorbed. Each fragment is alone in its cell on a clean face, where a film that grows is crowded and rough. Energies are electronic, with no zero-point energy unless they say so. The slab is Al96Ni48, with its lowest 80 atoms held, in a cell of 1.93 nm² by 27.5 Å, with a dipole correction. Its k-mesh is 2×2 shifted for structures and 3×3 for energies, which are extrapolated from a Gaussian smearing of 0.2 eV. Each energy had a search for lower electronic states. rev-vdW-DF2's also tested for a magnet, and the other methods have spin only where it found one. Wavenumbers are with the slab held still, so by the reduced mass the stretch of a bond to one of its atoms is too low, by up to about half where that atom is much the lighter. Reactants and products are each at their lowest found, and apart, from runs that aren't among those timed here. Atoms count as bonded within 1.22 times the sum of their covalent radii plus 0.1 Å, and hollows of different stacking aren't told apart.", "search": "The learned potential PET-MAD began 18 scans and 40 guesses with the bonds half made, and refined the lowest, which it also tried at 24 other places. Another learned potential climbed from 32 copies of the lowest tops. DFT tried 3 of the lowest paths, and a lower one may exist. Moves between sites and conformers are taken to be faster than the step. One calculator jumped between all these structures, which is the likely cause of any warning on its trajectory's energy.", "known_errors": ["Against 15 barriers of small molecules on Ru, Rh, Ir and NiAl, derived from measurements (three are those of functionals that match molecular beams, one of them RPBE), the mean absolute error was 0.41 eV (46% of the mean size) in rev-vdW-DF2, 0.50 (55%) in r²SCAN+rVV10, 0.35 (39%) in optB88-vdW and 0.16 (18%) in RPBE. On average rev-vdW-DF2 put the 7 from the gas 0.56 eV (77%) too low, the 5 splittings on the surface 0.29 eV (31%) too low and the 3 recombinations 0.28 eV (22%) too high. In rev-vdW-DF2, 29 differences between them of over 0.2 eV (0.87 on average) were 58% off, and 86% had the right sign. So rev-vdW-DF2 missed our pass mark (0.2 eV and 25%, with differences under 50% off and 85% right in sign). RPBE met it. Trends between faces are barely tested. No measured case had a halogen, a precursor or a large ligand, or was on Mo or a silicide.", "In all 26 whole reactions that were checked against tabulated enthalpies (of metal halides, carbonyls and RuO₄), all four methods put the way from the gaseous precursor to the film too far uphill, by a mean 1.6 to 1.9 eV a molecule (47% to 57% of the mean size). Their spread doesn't show this error, and how it's shared among the steps is unknown.", "A random 162 steps were searched again on PET-MAD alone, about three times as hard and from another seed. In rev-vdW-DF2 its top was over 0.1 eV lower (about 14% of a typical barrier) in 24, and that much higher in 11. Only 10 of the lower ones were converged saddles that lead to the products, and those were at most 0.5 eV lower.", "As a test of the program alone, VASP made r²SCAN+rVV10 single points on the same structures for 1099 steps of smaller fragments without spin. Its barriers differed from our DFT code's by a mean 0.004 eV (0.6% of their mean size), and by at most 0.03."], "outcome": "On the lowest proposed path DFT couldn't converge this step's saddle, so the barrier is only an estimate, which may be too high or too low. The top is no stationary point: DFT relaxed it with its reacting coordinates held where PET-MAD's path was highest, and with springs on any other bond within the adsorbate that was about to part. ", "reaction_energy_eV": {"rev-vdW-DF2": -3.62, "r²SCAN+rVV10": -3.42, "optB88-vdW": -3.56, "RPBE": -3.24, "range": "0.38 eV, 11% of their mean size (0.20 eV without RPBE)", "signs": "agree"}, "in_rev-vdW-DF2": {"apart": {"Ni(CH3CH(CH2)CH3)(tmeda)Cl*": "C to 1 Al; Cl to 1 Al", "Ni(tmeda)Cl*": "Ni to 4 Al; N to 1 Al; Cl to 1 Al", "CH3CH(CH2)CH3*": "C to 1 Al"}, "at_the_top": {"bonds_to_the_slab_Å": {"Ni1–Al(s)": [2.9], "C2–Al(s)": [2.06], "Cl39–Al(s)": [2.3]}, "own_bonds_Å": {"C2–C5": 1.54, "C5–C7": 1.53, "C5–C11": 1.53, "Ni1–N19": 2.15, "C15–N19": 1.48, "N19–C20": 1.48, "N19–C24": 1.48, "C24–C27": 1.51, "Ni1–N30": 2.17, "C27–N30": 1.48, "N30–C31": 1.48, "N30–C35": 1.48, "Ni1–Cl39": 2.51}, "bader_charge_e": -0.97, "bader_charges_e": {"Ni1": 0.48, "C2": -0.67, "C5": 0.09, "C7": 0.01, "C11": 0.02, "C15": 0.29, "N19": -0.94, "C20": 0.29, "C24": 0.32, "C27": 0.31, "N30": -0.93, "C31": 0.3, "C35": 0.29, "Cl39": -0.8}, "work_function_eV": {"clean": 3.88, "with_it": 2.77}, "moment_of_the_cell_μB": 1.06, "largest_move_of_a_slab_atom_Å": 0.34, "wavenumbers_cm-1": "26 33 39 49 55 64 72 83 90 98 106 119 144 152 159 179 188 195 212 229 235 243 247 271 273 292 299 344 366 369 390 390 432 450 464 475 544 583 684 765 786 788 854 890 921 932 939 945 973 985 992 1000 1027 1048 1069 1077 1093 1104 1138 1157 1163 1168 1190 1215 1225 1261 1269 1270 1306 1334 1340 1357 1366 1370 1384 1387 1405 1408 1413 1415 1417 1419 1426 1433 1438 1440 1443 1446 1449 1453 1456 1461 2817 2848 2879 2883 2885 2888 2889 2897 2900 2916 2957 2959 2976 2977 2979 2983 2989 2992 2994 2999 3009 3024 3039 3043 3063"}}, "notes": ["Whatever has over nine atoms other than H is in a wider cell than the rest. Each energy is taken against its own cell's clean slab.", "In rev-vdW-DF2, r²SCAN+rVV10, optB88-vdW the top lies below the reactants or the products, so the barrier is at least the rise to the higher of those."], "doubts": ["Some of these results are doubtful; see the notes after them."], "notes_on_the_results": {"doubts": ["Ni(CH3CH(CH2)CH3)(tmeda)Cl* has a moment in r²SCAN+rVV10 that differs from rev-vdW-DF2's by over 2 μB, so that energy may include the slab's own magnetism.", "The top has a moment in r²SCAN+rVV10 that differs from rev-vdW-DF2's by over 2 μB, so that energy may include the slab's own magnetism."]}, "run_times": ["a search for a fragment's poses with the learned potential PET-MAD (183 atoms): 1,720 s on 16 vCPUs (AMD EPYC).", "a search for a step's saddles with the learned potential PET-MAD (183 atoms): 4,759 s on 16 vCPUs (AMD EPYC).", "rev-vdW-DF2 search for a saddle and its ends in our DFT code, with the learned potential PET-MAD choosing the steps (183 atoms): 19,166 s on 16 vCPUs (Intel Xeon).", "rev-vdW-DF2 relaxation of a slab in our DFT code (144 atoms): 128 s on 16 vCPUs (Intel Xeon).", "rev-vdW-DF2 single point on a slab in our DFT code, with a search for lower electronic states, 2 runs (144 atoms): 99 to 707 s each on 16 vCPUs (AMD EPYC, Intel Xeon).", "r²SCAN+rVV10 single point on a slab in our DFT code, with a search for lower electronic states (144 atoms): 380 s on 16 vCPUs (Intel Xeon).", "optB88-vdW single point on a slab in our DFT code, with a search for lower electronic states (144 atoms): 102 s on 16 vCPUs (AMD EPYC).", "RPBE single point on a slab in our DFT code, with a search for lower electronic states (144 atoms): 76 s on 16 vCPUs (AMD EPYC).", "searches for saddles and their ends with a learned potential, and not DFT (183 atoms): 62 s on one shared H100.", "rev-vdW-DF2 single point on a slab in our DFT code, with a search for lower electronic states (183 atoms): 268 s on 32 vCPUs (AMD EPYC).", "r²SCAN+rVV10 single point on a slab in our DFT code, with a search for lower electronic states (183 atoms): 543 s on 32 vCPUs (AMD EPYC).", "optB88-vdW single point on a slab in our DFT code, with a search for lower electronic states (183 atoms): 219 s on 32 vCPUs (AMD EPYC).", "RPBE single point on a slab in our DFT code, with a search for lower electronic states (183 atoms): 185 s on 32 vCPUs (AMD EPYC).", "rev-vdW-DF2 force constants of an adsorbate by finite differences in our DFT code, 7 runs (183 atoms): 1,856 to 7,603 s each on 16 vCPUs (AMD EPYC, Intel Xeon)."]}